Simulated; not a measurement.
{"formula": "K4P2S6·4H2O", "space_group": "P2_1/c", "property": "relaxed structure and formation energy", "method": {"name": "r²SCAN", "program": "dft", "known_error": "On compounds other than oxides and halides in our tests, it missed measured formation enthalpies by 0.06 eV per atom and volumes by 1.6% on average. Its competing phases and elements may have used one too. Put on one zero, their energies agreed within 0.13 meV per atom in nine of ten, but about one magnetic run in fifty ended in another state."}, "notes": ["The hull is built from a list of measured and predicted phases of these elements, in the same method. Most of those were relaxed by a learned potential and then loosely by DFT, which in a few left the potential's cell as it was.", "The formation energy leaves out zero-point energy, which matters with so much hydrogen.", "A label such as K1 counts that element's sites, in the structure's order.", "Our list of phases has no other structure of this formula, so none was compared.", "The gap in r²SCAN is typically 20 to 30% too narrow, by our tests."], "structure": {"cell": {"a": 7.919, "b": 11.332, "c": 11.64, "beta": 129.11}, "sites": [["K", "4e", -0.0002, 0.2255, 0.4003], ["K", "4e", 0.4806, 0.6514, 0.5303], ["H", "4e", 0.087, 0.004, 0.9153], ["H", "4e", 0.1351, 0.0128, 0.71], ["H", "4e", 0.2312, 0.0536, 0.0765], ["H", "4e", 0.3289, 0.5132, 0.2129], ["P", "4e", 0.3583, 0.5348, 0.8865], ["O", "4e", 0.2165, 0.0517, 0.9865], ["O", "4e", 0.2669, 0.5359, 0.26], ["S", "4e", 0.1603, 0.6236, 0.9109], ["S", "4e", 0.2108, 0.1105, 0.2563], ["S", "4e", 0.4869, 0.6445, 0.8225]], "relaxed_in": "r²SCAN", "before_relaxation": {"source": "a calculated one from the Materials Project", "space_group": "P2_1/c", "cell": {"a": 8.094, "b": 11.436, "c": 11.727, "beta": 129.35}, "sites": [["K", "4e", 0.0122, 0.2259, 0.407], ["K", "4e", 0.4803, 0.6576, 0.532], ["H", "4e", 0.1064, 0.0011, 0.914], ["H", "4e", 0.1502, 0.0128, 0.7108], ["H", "4e", 0.2358, 0.0501, 0.0757], ["H", "4e", 0.3418, 0.5306, 0.2199], ["P", "4e", 0.3542, 0.5332, 0.8854], ["O", "4e", 0.2288, 0.0517, 0.9885], ["O", "4e", 0.2725, 0.5425, 0.2635], ["S", "4e", 0.1606, 0.6188, 0.913], ["S", "4e", 0.2063, 0.1112, 0.2544], ["S", "4e", 0.4723, 0.6429, 0.8165]]}}, "values": {"formation_energy_eV_per_atom": -1.086, "energy_above_hull_meV_per_atom": 7, "cohesive_energy_eV_per_atom": 3.5, "band_gap_eV": 3.32, "gap_is_direct": false, "least_direct_gap_eV": 3.34, "density_g_per_cm3": 1.98, "volume_Å3_per_atom": 16.89, "magnetic_order": "none", "dimensions_of_bonding": 3, "is_polar": false, "nearest_neighbours_Å": {"H–O": 0.97, "P–S": 2.02, "K–O": 2.76}, "neighbours": {"K1": "2 O at 2.76 and 2.85 Å (164° apart) and 5 S at 3.29 to 3.44 Å [1 more S at 3.83 Å]", "K2": "4 O at 2.77 to 2.93 Å and 4 S (1 at 3.23, 2 at 3.37 and 1 at 3.43 Å)", "H1, H3 and H4": "1 O at 0.97 to 0.98 Å, facing 1 S at 2.29 to 2.50 Å (O–H···S 147 to 178°)", "H2": "1 O at 0.98 Å, facing 1 S at 2.21 Å (O–H···S 177°)", "P": "3 S (1 at 2.02, 1 at 2.03 and 1 at 2.04 Å) and 1 P at 2.27 Å", "O1 and O2": "2 H at 0.97 to 0.98 Å (104 to 106° apart) and 3 K at 2.76 to 2.93 Å", "S1": "1 P at 2.03 Å and 3 K (1 at 3.23, 1 at 3.36 and 1 at 3.44 Å)", "S2": "1 P at 2.04 Å and 2 K at 3.29 and 3.43 Å", "S3": "1 P at 2.02 Å and 4 K (1 at 3.34, 1 at 3.35 and 2 at 3.37 Å)"}, "shortest_distances_of_other_pairs_Å": {"K–K": 3.55, "K–P": 3.79}, "lowest_mixture_of_other_formulas": [{"formula": "K3PS4", "space_group": "Pnma", "share_of_atoms": 0.333, "formation_energy_eV_per_atom": -1.186, "structure_is_from": "the Materials Project"}, {"formula": "KH2PO4", "space_group": "Fdd2", "share_of_atoms": 0.333, "formation_energy_eV_per_atom": -1.964, "structure_is_from": "the Materials Project"}, {"formula": "H2S", "space_group": "Pbcm", "share_of_atoms": 0.25, "formation_energy_eV_per_atom": -0.171, "structure_is_from": "the Materials Project"}, {"formula": "H2", "share_of_atoms": 0.083}], "energy_above_that_mixture_meV_per_atom": 7}, "notes_on_the_results": {"notes": ["DFT reaches this structure both by itself and after a learned potential has taken the relaxation's first steps. No distortion of lower symmetry was looked for, except any that an order of spins or orbitals brings, so the crystal may be unstable against one.", "The formation energy is relative to bcc K, H₂ molecules, black P (measured enthalpies usually start from red P or else from white P, which lies higher), O₂ molecules and orthorhombic S₈.", "The relaxed crystal is itself among the listed phases, one from the Materials Project, and the Materials Project or the COD lists a sample in its space group.", "No moments survive from a start with parallel spins.", "The band gap is indirect, from the zone-boundary point k = (0.5, 0, 0) to a point near k = (0.1, 0, −0.43). The least direct gap lies at a point near k = (0.09, 0, −0.32). Here k is in the reciprocal axes of the conventional cell."]}, "run_times": {"relaxation_and_ground_state": ["The learned potential PET-MAD, first guess at the structure, which DFT may not use (48 atoms): 18 s on 4 vCPUs (Intel Xeon).", "r²SCAN single point, 3 runs (48 atoms): from 13 s (12 k-points, spin-polarised) to 22 s (48 k-points) on 16 vCPUs (AMD EPYC), summing to 55 s.", "r²SCAN relaxation, 2 runs (48 atoms): 18 s (8 k-points, 6 steps) and 28 s (12 k-points, 7 steps) on 16 vCPUs (AMD EPYC).", "r²SCAN single point with band energies, 4 runs (48 atoms, 12 k-points): from 11 s (bands at 10 k-points) to 27 s (bands at 57 k-points) on 16 vCPUs (AMD EPYC), summing to 68 s.", "Together these used 46 vCPU-minutes."]}}